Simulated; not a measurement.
{"formula": "MgSnSe2", "space_group": "R-3m", "property": "Bader charges", "method": {"name": "r²SCAN, with Bader's analysis of the density", "program": "our DFT code", "known_error": "In our tests on over 100 crystals, our DFT code's and VASP's mean charges of an element differed by 0.01 e in the median, and by about 0.3 e at most, in perchlorates, where our DFT code's match a calculation with all the electrons."}, "notes": ["A Bader charge is not an oxidation state: in a salt it's usually smaller, and in an alloy it also counts how the atoms share the space.", "Our own script averages the atoms' charges, and gives any maximum of the density on a bond between two like atoms of a non-metal or metalloid to those atoms.", "The values leave out spin–orbit coupling."], "structure": {"cell": {"a": 4.072, "c": 20.226}, "sites": [["Mg", "3a", 0, 0, 0], ["Sn", "3b", 0, 0, 0.5], ["Se", "6c", 0, 0, 0.2594]], "relaxed_in": "r²SCAN", "starting_structure": "a calculated one from the Alexandria database"}, "values": {"mean_charges_e": {"Mg": 1.67, "Sn": 0.97, "Se": -1.32}, "mean_basin_volumes_Å3": {"Mg": 6.5, "Sn": 23.1, "Se": 33.6}}, "ground_state": {"method": "r²SCAN", "program": "our DFT code", "energy_above_hull_meV_per_atom": 89, "magnetic_order": "none"}, "notes_on_the_results": {"notes": ["The remaining notes are on the crystal's structure and ground state.", "At its size, the gap in r²SCAN is typically 20 to 40% too narrow, by our tests, and can be under half the real one."]}, "run_times": {"this_property": ["Our DFT code, r²SCAN single point with Bader charges (4 atoms, 500 k-points): 8 s on 4 vCPUs (AMD EPYC)."]}}